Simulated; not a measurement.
{"formula": "Mn3Ge", "space_group": "P6_3/mmc", "property": "dilute substitutional solute", "of": {"solute": "B", "on_the_site_of": "Ge"}, "method": {"name": "r²SCAN supercell, relaxed in a fixed cell and corrected for its strain", "program": "dft", "known_error": "In pure non-magnetic metals, plain r²SCAN missed 22 measured heats of solution by 0.13 eV on average and up to 0.5, 32 changes of volume by 0.6 Å³ and up to 3.8, with transition metals' the worst, and 18 bindings with a vacancy by 0.07 eV and up to 0.2, and all three heats at saturation were 0.3 to 0.7 eV too high; no compound was checked; no magnet was checked in this functional."}, "notes": ["No site between the atoms was calculated, and B usually prefers one in a metal. Each relaxation kept its starting symmetry, so a lower form with less would have been missed. Zero-point motion and the entropy of vibrations are left out.", "The remaining notes are on the crystal's structure and ground state.", "A real form can lie above another if it is made at high pressure or temperature. DFT can also misrank two forms, as r²SCAN puts rutile above anatase, and hcp Co above bcc.", "r²SCAN can give a metal moments that are too large, or that the real one lacks, and can choose the wrong order.", "r²SCAN's large moments on Mn made several metals' volumes over 5% too large in our tests."], "caution": "The crystal's structure or ground state is in some doubt; see the notes after the results.", "values": {"replaces": "Ge", "heat_of_solution_from_its_element_eV": 1.13, "chemical_potential_of_the_replaced_atom_for_that_heat_from_its_element_eV": -0.48, "heat_of_solution_at_saturation_eV": 2.02, "change_of_volume_Å3_per_solute_atom": -11.4, "solute_moment_μB": -0.2}, "structure": {"cell": {"a": 5.35, "c": 4.41}, "sites": [["Mn", "6h", 0.8339, 0.6678, 0.25], ["Ge", "2c", "1/3", "2/3", 0.25]], "relaxed_in": "r²SCAN", "starting_structure": "a calculated one from the Materials Project"}, "ground_state": {"method": "r²SCAN", "program": "dft", "energy_above_hull_meV_per_atom": 36, "magnetic_order": "ferrimagnetic"}, "notes_on_the_results": {"notes": ["One atom of B took the place of one of Ge in a ferrimagnetic supercell of 64 atoms that repeats every 10.3 Å, and the atoms were relaxed in the fixed cell.", "Its heat of solution on Ge is 1.13 eV, counted from α-rhombohedral B (space group R-3m). That is for the growth of the host that favours the solute most, with a chemical potential, counted from the element at 0 K, of −0.48 eV for Ge, in equilibrium with solid Mn₄Ge from our own calculations. At saturation the heat on Ge is 2.02 eV, with chemical potentials, counted from the elements at 0 K, of −0.89 eV for B and −0.48 eV for Ge, in equilibrium with solid Mn₄Ge from our own calculations and solid MnB from the Materials Project. That heat depends on how stable solid Mn₄Ge really is, for which only a predicted structure was used. The higher that is, the less dissolves there. The other elements' sites weren't calculated, and may be cheaper. The host lies 36 meV per atom above its competing phases, which set the chemical potentials. Its own atoms' are on average that much higher, and one element's may be several times that, which would shift the heats.", "Relaxing moves the nearest atoms: 12 Mn by 0.09 Å inwards on average. By the cell's stress and the host's bulk modulus, each atom of B would shrink the crystal by 11.4 Å³, or 83% of a mean atom's volume. For the fixed cell's strain, 0.02 eV has been taken off its energy there. For so large a misfit, larger cells changed the heats by up to 0.2 eV in our tests. The B has a moment of 0.16 μB, against the host's. It changes the crystal's net moment by +0.87 μB.", "The remaining notes are on the crystal's structure and ground state.", "Another structure of this formula, one from our own calculations in space group I4/mmm, lies 29 meV per atom below the crystal.", "A non-collinear magnetic order, of which none was calculated, is likely to be lower.", "In its magnetic order, a distortion strains the crystal by up to 0.6% and shifts atoms by up to 0.06 Å, which is averaged out in the structure that is given."]}, "run_times": {"this_property": ["Choice of a supercell: 2 s on 16 vCPUs (Intel Xeon).", "r²SCAN single point (8 atoms, 1,536 k-points, spin-polarised): 42 s on 4 vCPUs (Intel Xeon 6975P-C).", "r²SCAN single point, 3 runs (spin-polarised): from 21 s (8 atoms, 1,536 k-points) to 9.0 min (64 atoms, 192 k-points) on 16 vCPUs (AMD EPYC), summing to 9.7 min.", "r²SCAN relaxation in a fixed cell, 2 runs (64 atoms, 3×3×3 k-mesh, spin-polarised): 3.6 min (5 steps) and 5.9 min (7 steps) on 16 vCPUs (AMD EPYC).", "Together these used 5.2 vCPU-hours.", "Its runs, timed or not, include those on the perfect crystal, but not any shared ones behind its elements' energies and its competing phases."]}}